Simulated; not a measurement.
{"material": "amorphous GeO₂ on 3C-SiC", "family": "amorphous insulators on silicon, germanium and other cubic channels", "design": {"channel": "3C-SiC", "host": "Ge", "guest": null, "share": 0.2, "nitrogen": 0}, "what": "one periodic stack of amorphous GeO₂ and 3C-SiC(001), with two interfaces", "formula": "C60Ge30O80Si70", "method": "A stack is periodic, with two abrupt interfaces on 3C-SiC(001), and has no native oxide, interlayer, hydrogen or fixed charge. Both of the channel's faces end in Si. The insulator has just enough extra anions to take the electrons of the faces' cut bonds. The insulator was melted and quenched between the faces by the learned potential PET-MAD, with every mass set to 25 u, under restraints that keep the channel whole, its back bonds free of anions, the anions apart and the film unpolarised. Then r²SCAN relaxed it for up to about eight steps at one k-point, with the channel's inner planes held, and lined up the two sides by the potentials at their atoms. The insulator's edges are medians over 6 cells of the glass alone, which PET-MAD quenched and r²SCAN relaxed. They are from PBE0 with 1/ε∞ of exact exchange, in one snapshot of PET-MAD's zero-point and 300 K vibrations. The channel's edges are HSE06's at r²SCAN's lattice, with the valence edge raised as spin–orbit coupling raises r²SCAN's. The code is our DFT code, but for the channel's lattice and spin–orbit shift and the glass's ε∞, which are VASP's.", "check_against_measurements": {"summary": "This method failed its check, against internal photoemission from one group on 12 channels and photoemission from seven groups on silicon. Between channels, a change in the insulator's conduction edge over the channel's valence edge was 0.68 eV off (root mean square), where 0.5 was allowed and predicting no change gives 0.70. A change of insulator was 0.69 eV off for electrons, against 0.64, and 0.87 for holes, against 0.92. Without silica, both were about twice as far off as predicting no change. Against internal photoemission, the conduction edges of insulators other than silica lay 0.5 eV too low on silicon, on average, and 0.5 eV too high on germanium. Barriers for holes were 0.7 eV too high on average, and Al₂O₃'s and HfO₂'s on silicon 0.9 to 2.3 eV too high. Nine of the alloy channels weren't compared, SiGe among them. The channel's gap, which the barrier for electrons subtracts, is unchecked, as are the density, the permittivity and the bonds.", "properties": {}}, "caveats": ["The potential feels no long-range field, and it sets where the ions near the interface end up, and so the interface's dipole. Melting eight pairs again in r²SCAN moved their mean barriers by up to 0.7 eV, and the standard errors leave that out.", "A stack has a gap if r²SCAN gives it over 0.3 eV at its one k-point. The others are averaged in, and the mean is unsound if they are the majority.", "By our own rule, a cell is partly crystallised if its cations' strongest Bragg peak is over half a perfect crystal's. Glassy ones have 0.15 to 0.4 of it, and some lie between.", "The hybrid's gaps of these glasses can miss those of real films by about 2 eV either way. Silica's is 9.9 eV against a measured 8.9 (Afanas'ev and Stesmans, 2000)."], "this_stack": {"electron_barrier_ev": 0.202, "hole_barrier_ev": 4.222, "r2scan_gap_at_one_k_point_ev": 1.281}, "mean_of_all_stacks": {"electron_barrier_ev": 0.73, "hole_barrier_ev": 3.694, "percent_with_a_gap": 80.0}, "partly_crystallised": false, "strongest_bragg_peak_of_the_cations": 0.36, "mean_atom_of_the_channel_faces": {"bonds_to_insulator_anions": 2.05, "bonds_to_insulator_cations": 0.0, "bonds_along_the_face": 0.0, "share_with_under_four_bonds": 0.0}, "largest_force_left_ev_angstrom": 0.054, "quench_ps": 13.8, "structure_from_learned_potential": {"lattice_angstrom": [[8.708, 4.354, 0.0], [-4.354, 8.708, 0.0], [0.0, 0.0, 34.753]], "sites_fractional": [["Si", 0.0003, 0.9878, 0.3883], ["Si", 0.2986, 0.1039, 0.3747], ["Si", 0.2333, 0.4192, 0.3793], ["Si", 0.5196, 0.5044, 0.3709], ["Si", 0.3983, 0.7996, 0.3744], ["Si", 0.6909, 0.8992, 0.3746], ["Si", 0.5828, 0.1937, 0.3719], ["Si", 0.8648, 0.2991, 0.3812], ["Si", 0.8064, 0.6034, 0.3735], ["Si", 0.0994, 0.7001, 0.3748], ["C", 0.2503, 0.2599, 0.3465], ["C", 0.3475, 0.9509, 0.3443], ["C", 0.4534, 0.6529, 0.3429], ["C", 0.5518, 0.3491, 0.3416], ["C", 0.6416, 0.0459, 0.3428], ["C", 0.7493, 0.7512, 0.3438], ["C", 0.8507, 0.4474, 0.3452], ["C", 0.9478, 0.1519, 0.3517], ["C", 0.0483, 0.8537, 0.3471], ["C", 0.1549, 0.5497, 0.3453], ["Si", 0.0954, 0.203, 0.3169], ["Si", 0.1959, 0.9013, 0.3142], ["Si", 0.3015, 0.6009, 0.3127], ["Si", 0.3982, 0.3018, 0.3126], ["Si", 0.4959, 0.9979, 0.3123], ["Si", 0.6021, 0.7018, 0.3123], ["Si", 0.7031, 0.3989, 0.3123], ["Si", 0.801, 0.0998, 0.3156], ["Si", 0.9014, 0.8031, 0.3141], ["Si", 0.0027, 0.4966, 0.3142], ["C", 0.15, 0.05, 0.2819], ["C", 0.45, 0.15, 0.2819], ["C", 0.35, 0.45, 0.2819], ["C", 0.65, 0.55, 0.2819], ["C", 0.55, 0.85, 0.2819], ["C", 0.85, 0.95, 0.2819], ["C", 0.75, 0.25, 0.2819], ["C", 0.05, 0.35, 0.2819], ["C", 0.95, 0.65, 0.2819], ["C", 0.25, 0.75, 0.2819], ["Si", 0.0, 0.0, 0.2506], ["Si", 0.3, 0.1, 0.2506], ["Si", 0.2, 0.4, 0.2506], ["Si", 0.5, 0.5, 0.2506], ["Si", 0.4, 0.8, 0.2506], ["Si", 0.7, 0.9, 0.2506], ["Si", 0.6, 0.2, 0.2506], ["Si", 0.9, 0.3, 0.2506], ["Si", 0.8, 0.6, 0.2506], ["Si", 0.1, 0.7, 0.2506], ["C", 0.25, 0.25, 0.2193], ["C", 0.35, 0.95, 0.2193], ["C", 0.45, 0.65, 0.2193], ["C", 0.55, 0.35, 0.2193], ["C", 0.65, 0.05, 0.2193], ["C", 0.75, 0.75, 0.2193], ["C", 0.85, 0.45, 0.2193], ["C", 0.95, 0.15, 0.2193], ["C", 0.05, 0.85, 0.2193], ["C", 0.15, 0.55, 0.2193], ["Si", 0.1, 0.2, 0.1879], ["Si", 0.2, 0.9, 0.1879], ["Si", 0.3, 0.6, 0.1879], ["Si", 0.4, 0.3, 0.1879], ["Si", 0.5, 1.0, 0.1879], ["Si", 0.6, 0.7, 0.1879], ["Si", 0.7, 0.4, 0.1879], ["Si", 0.8, 0.1, 0.1879], ["Si", 0.9, 0.8, 0.1879], ["Si", 1.0, 0.5, 0.1879], ["C", 0.15, 0.05, 0.1566], ["C", 0.45, 0.15, 0.1566], ["C", 0.35, 0.45, 0.1566], ["C", 0.65, 0.55, 0.1566], ["C", 0.55, 0.85, 0.1566], ["C", 0.85, 0.95, 0.1566], ["C", 0.75, 0.25, 0.1566], ["C", 0.05, 0.35, 0.1566], ["C", 0.95, 0.65, 0.1566], ["C", 0.25, 0.75, 0.1566], ["Si", 0.0, 0.0, 0.1253], ["Si", 0.3, 0.1, 0.1253], ["Si", 0.2, 0.4, 0.1253], ["Si", 0.5, 0.5, 0.1253], ["Si", 0.4, 0.8, 0.1253], ["Si", 0.7, 0.9, 0.1253], ["Si", 0.6, 0.2, 0.1253], ["Si", 0.9, 0.3, 0.1253], ["Si", 0.8, 0.6, 0.1253], ["Si", 0.1, 0.7, 0.1253], ["C", 0.25, 0.25, 0.094], ["C", 0.35, 0.95, 0.094], ["C", 0.45, 0.65, 0.094], ["C", 0.55, 0.35, 0.094], ["C", 0.65, 0.05, 0.094], ["C", 0.75, 0.75, 0.094], ["C", 0.85, 0.45, 0.094], ["C", 0.95, 0.15, 0.094], ["C", 0.05, 0.85, 0.094], ["C", 0.15, 0.55, 0.094], ["Si", 0.0986, 0.2036, 0.0633], ["Si", 0.2033, 0.9037, 0.0615], ["Si", 0.3014, 0.6026, 0.063], ["Si", 0.3987, 0.2978, 0.0629], ["Si", 0.4964, 0.9964, 0.0612], ["Si", 0.601, 0.6971, 0.0629], ["Si", 0.7016, 0.3973, 0.0633], ["Si", 0.8002, 0.0991, 0.063], ["Si", 0.8999, 0.8012, 0.063], ["Si", 0.9986, 0.5028, 0.0634], ["C", 0.1485, 0.0575, 0.0313], ["C", 0.4432, 0.1464, 0.0287], ["C", 0.3506, 0.4506, 0.0333], ["C", 0.6532, 0.5453, 0.0323], ["C", 0.5504, 0.8433, 0.0302], ["C", 0.8501, 0.9503, 0.0315], ["C", 0.75, 0.2477, 0.0317], ["C", 0.0478, 0.3552, 0.0323], ["C", 0.9504, 0.6525, 0.0319], ["C", 0.2565, 0.7535, 0.029], ["Si", 0.9994, 0.0042, 0.0013], ["Si", 0.2791, 0.1315, 0.9972], ["Si", 0.1955, 0.419, 0.0031], ["Si", 0.5058, 0.4819, 0.003], ["Si", 0.4171, 0.7686, 0.9965], ["Si", 0.7019, 0.8964, 0.0009], ["Si", 0.6017, 0.1927, 0.0011], ["Si", 0.8999, 0.3016, 0.0016], ["Si", 0.8011, 0.599, 0.0015], ["Si", 0.0985, 0.7075, 0.0014], ["O", 0.1607, 0.0651, 0.3978], ["O", 0.3964, 0.5479, 0.4681], ["Ge", 0.141, 0.8613, 0.4674], ["Ge", 0.4224, 0.3912, 0.5402], ["O", 0.5619, 0.4286, 0.7252], ["Ge", 0.2537, 0.6435, 0.719], ["O", 0.2436, 0.2846, 0.979], ["O", 0.8704, 0.5388, 0.7141], ["O", 0.8259, 0.7511, 0.6218], ["O", 0.3134, 0.9058, 0.4609], ["O", 0.0333, 0.0632, 0.7041], ["Ge", 0.9462, 0.6242, 0.6059], ["O", 0.8188, 0.2285, 0.5872], ["O", 0.5548, 0.7637, 0.4972], ["O", 0.0512, 0.6462, 0.565], ["O", 0.1472, 0.7771, 0.8141], ["O", 0.1146, 0.906, 0.5175], ["O", 0.4436, 0.152, 0.3966], ["O", 0.6183, 0.553, 0.651], ["Ge", 0.3194, 0.938, 0.9239], ["O", 0.0474, 0.8544, 0.9801], ["O", 0.4085, 0.043, 0.8912], ["O", 0.156, 0.494, 0.716], ["O", 0.2432, 0.2932, 0.6475], ["O", 0.2496, 0.0468, 0.9581], ["Ge", 0.5637, 0.1979, 0.4877], ["O", 0.8509, 0.4503, 0.9799], ["Ge", 0.3763, 0.1284, 0.7633], ["Ge", 0.686, 0.6381, 0.6112], ["Ge", 0.3016, 0.8195, 0.7879], ["O", 0.617, 0.9968, 0.6011], ["O", 0.0211, 0.9141, 0.4343], ["O", 0.66, 0.5503, 0.3945], ["Ge", 0.2179, 0.5291, 0.4621], ["O", 0.5525, 0.0386, 0.4659], ["O", 0.4052, 0.2629, 0.5045], ["O", 0.3991, 0.8795, 0.8273], ["Ge", 0.0336, 0.8893, 0.6901], ["Ge", 0.2303, 0.9544, 0.6251], ["O", 0.4242, 0.8512, 0.9561], ["O", 0.8552, 0.3968, 0.509], ["O", 0.2946, 0.2251, 0.7271], ["Ge", 0.2283, 0.2668, 0.5983], ["O", 0.805, 0.5176, 0.5915], ["Ge", 0.8325, 0.2519, 0.5372], ["Ge", 0.339, 0.0413, 0.8446], ["O", 0.3064, 0.0252, 0.6655], ["O", 0.0826, 0.8733, 0.6409], ["Ge", 0.0372, 0.0214, 0.5475], ["O", 0.9515, 0.6492, 0.3961], ["Ge", 0.7867, 0.4131, 0.4619], ["O", 0.5201, 0.2131, 0.6742], ["O", 0.7518, 0.7472, 0.9798], ["O", 0.6397, 0.701, 0.7263], ["Ge", 0.8187, 0.7012, 0.731], ["Ge", 0.7853, 0.0582, 0.6024], ["Ge", 0.1404, 0.5057, 0.5462], ["O", 0.1436, 0.7859, 0.7176], ["Ge", 0.5583, 0.5891, 0.4877], ["O", 0.7212, 0.5811, 0.4659], ["Ge", 0.9558, 0.6751, 0.816], ["O", 0.3897, 0.6374, 0.6869], ["O", 0.5441, 0.8456, 0.3971], ["O", 0.1296, 0.6821, 0.4705], ["O", 0.9779, 0.5112, 0.8225], ["O", 0.5737, 0.4799, 0.5292], ["O", 0.1473, 0.561, 0.9798], ["O", 0.95, 0.1533, 0.9798], ["O", 0.0482, 0.5796, 0.6454], ["O", 0.8698, 0.8301, 0.6995], ["O", 0.9028, 0.9564, 0.5748], ["Ge", 0.0098, 0.4814, 0.6866], ["O", 0.1578, 0.0315, 0.851], ["O", 0.1395, 0.4359, 0.5], ["O", 0.1673, 0.0848, 0.5892], ["O", 0.202, 0.824, 0.9021], ["O", 0.3018, 0.9647, 0.7582], ["O", 0.3655, 0.1751, 0.8126], ["O", 0.3878, 0.4568, 0.3956], ["O", 0.9014, 0.3676, 0.4247], ["O", 0.4591, 0.6167, 0.9788], ["O", 0.5703, 0.7158, 0.5799], ["O", 0.5541, 0.34, 0.9796], ["O", 0.1, 0.3664, 0.5779], ["Ge", 0.5563, 0.5794, 0.6975], ["Ge", 0.4592, 0.9106, 0.4894], ["O", 0.436, 0.9611, 0.5378], ["O", 0.8268, 0.9509, 0.397], ["O", 0.3497, 0.8493, 0.6044], ["O", 0.7816, 0.2222, 0.719], ["O", 0.8274, 0.0628, 0.6508], ["Ge", 0.1071, 0.8618, 0.8596], ["Ge", 0.342, 0.1941, 0.6791], ["Ge", 0.6077, 0.2575, 0.7169], ["O", 0.1605, 0.4348, 0.4218], ["O", 0.3958, 0.2851, 0.5812], ["O", 0.6528, 0.0458, 0.9796], ["O", 0.3349, 0.6669, 0.7644], ["O", 0.6793, 0.1676, 0.5254], ["Ge", 0.902, 0.169, 0.6854], ["O", 0.9423, 0.7955, 0.8568], ["O", 0.2515, 0.7439, 0.3965], ["O", 0.9861, 0.1661, 0.5232], ["Ge", 0.5031, 0.8825, 0.5789], ["O", 0.8659, 0.7519, 0.7776], ["O", 0.5508, 0.1483, 0.754], ["O", 0.3171, 0.5329, 0.552], ["O", 0.6279, 0.3271, 0.4587], ["O", 0.9766, 0.319, 0.6683], ["O", 0.7184, 0.2339, 0.3957]]}, "structure_after_r2scan": {"lattice_angstrom": [[8.708, 4.354, 0.0], [-4.354, 8.708, 0.0], [0.0, 0.0, 34.753]], "sites_fractional": [["Si", 0.0043, 0.9831, 0.3864], ["Si", 0.2996, 0.1025, 0.3743], ["Si", 0.235, 0.4142, 0.3776], ["Si", 0.5197, 0.5054, 0.3703], ["Si", 0.4009, 0.7998, 0.3735], ["Si", 0.6944, 0.899, 0.3744], ["Si", 0.5839, 0.1942, 0.3713], ["Si", 0.869, 0.2937, 0.3791], ["Si", 0.8068, 0.6017, 0.3731], ["Si", 0.101, 0.6984, 0.3742], ["C", 0.2519, 0.2574, 0.3459], ["C", 0.3487, 0.9508, 0.3441], ["C", 0.4544, 0.6533, 0.3424], ["C", 0.5514, 0.3496, 0.3415], ["C", 0.6435, 0.0457, 0.343], ["C", 0.7509, 0.7508, 0.3438], ["C", 0.8516, 0.4457, 0.3451], ["C", 0.9499, 0.1491, 0.3506], ["C", 0.0501, 0.8511, 0.3465], ["C", 0.1557, 0.5474, 0.3454], ["Si", 0.0965, 0.2018, 0.3161], ["Si", 0.1973, 0.9008, 0.3139], ["Si", 0.3021, 0.6006, 0.3126], ["Si", 0.399, 0.3017, 0.3123], ["Si", 0.4973, 0.9981, 0.3122], ["Si", 0.603, 0.7022, 0.3121], ["Si", 0.7029, 0.3987, 0.3122], ["Si", 0.8014, 0.0995, 0.3151], ["Si", 0.902, 0.8024, 0.3138], ["Si", 0.0028, 0.4965, 0.314], ["C", 0.15, 0.05, 0.2819], ["C", 0.45, 0.15, 0.2819], ["C", 0.35, 0.45, 0.2819], ["C", 0.65, 0.55, 0.2819], ["C", 0.55, 0.85, 0.2819], ["C", 0.85, 0.95, 0.2819], ["C", 0.75, 0.25, 0.2819], ["C", 0.05, 0.35, 0.2819], ["C", 0.95, 0.65, 0.2819], ["C", 0.25, 0.75, 0.2819], ["Si", 0.0, 0.0, 0.2506], ["Si", 0.3, 0.1, 0.2506], ["Si", 0.2, 0.4, 0.2506], ["Si", 0.5, 0.5, 0.2506], ["Si", 0.4, 0.8, 0.2506], ["Si", 0.7, 0.9, 0.2506], ["Si", 0.6, 0.2, 0.2506], ["Si", 0.9, 0.3, 0.2506], ["Si", 0.8, 0.6, 0.2506], ["Si", 0.1, 0.7, 0.2506], ["C", 0.25, 0.25, 0.2193], ["C", 0.35, 0.95, 0.2193], ["C", 0.45, 0.65, 0.2193], ["C", 0.55, 0.35, 0.2193], ["C", 0.65, 0.05, 0.2193], ["C", 0.75, 0.75, 0.2193], ["C", 0.85, 0.45, 0.2193], ["C", 0.95, 0.15, 0.2193], ["C", 0.05, 0.85, 0.2193], ["C", 0.15, 0.55, 0.2193], ["Si", 0.1, 0.2, 0.1879], ["Si", 0.2, 0.9, 0.1879], ["Si", 0.3, 0.6, 0.1879], ["Si", 0.4, 0.3, 0.1879], ["Si", 0.5, 1.0, 0.1879], ["Si", 0.6, 0.7, 0.1879], ["Si", 0.7, 0.4, 0.1879], ["Si", 0.8, 0.1, 0.1879], ["Si", 0.9, 0.8, 0.1879], ["Si", 1.0, 0.5, 0.1879], ["C", 0.15, 0.05, 0.1566], ["C", 0.45, 0.15, 0.1566], ["C", 0.35, 0.45, 0.1566], ["C", 0.65, 0.55, 0.1566], ["C", 0.55, 0.85, 0.1566], ["C", 0.85, 0.95, 0.1566], ["C", 0.75, 0.25, 0.1566], ["C", 0.05, 0.35, 0.1566], ["C", 0.95, 0.65, 0.1566], ["C", 0.25, 0.75, 0.1566], ["Si", 0.0, 0.0, 0.1253], ["Si", 0.3, 0.1, 0.1253], ["Si", 0.2, 0.4, 0.1253], ["Si", 0.5, 0.5, 0.1253], ["Si", 0.4, 0.8, 0.1253], ["Si", 0.7, 0.9, 0.1253], ["Si", 0.6, 0.2, 0.1253], ["Si", 0.9, 0.3, 0.1253], ["Si", 0.8, 0.6, 0.1253], ["Si", 0.1, 0.7, 0.1253], ["C", 0.25, 0.25, 0.094], ["C", 0.35, 0.95, 0.094], ["C", 0.45, 0.65, 0.094], ["C", 0.55, 0.35, 0.094], ["C", 0.65, 0.05, 0.094], ["C", 0.75, 0.75, 0.094], ["C", 0.85, 0.45, 0.094], ["C", 0.95, 0.15, 0.094], ["C", 0.05, 0.85, 0.094], ["C", 0.15, 0.55, 0.094], ["Si", 0.0984, 0.2035, 0.0631], ["Si", 0.203, 0.9035, 0.0615], ["Si", 0.3015, 0.602, 0.0629], ["Si", 0.3981, 0.2979, 0.0628], ["Si", 0.4962, 0.9964, 0.0611], ["Si", 0.6009, 0.6968, 0.0628], ["Si", 0.7015, 0.3974, 0.0632], ["Si", 0.8, 0.0991, 0.0628], ["Si", 0.8996, 0.801, 0.0628], ["Si", 0.9983, 0.5025, 0.0632], ["C", 0.148, 0.0569, 0.0311], ["C", 0.4423, 0.1461, 0.0285], ["C", 0.35, 0.4503, 0.0331], ["C", 0.6525, 0.545, 0.0321], ["C", 0.5495, 0.8431, 0.03], ["C", 0.8494, 0.9499, 0.0312], ["C", 0.7492, 0.2475, 0.0315], ["C", 0.0472, 0.3549, 0.0321], ["C", 0.9497, 0.6521, 0.0317], ["C", 0.2559, 0.7531, 0.029], ["Si", 0.9985, 0.0043, 0.0012], ["Si", 0.2781, 0.1321, 0.9975], ["Si", 0.1948, 0.4188, 0.003], ["Si", 0.5051, 0.4814, 0.0029], ["Si", 0.4161, 0.767, 0.997], ["Si", 0.7009, 0.8959, 0.0008], ["Si", 0.6006, 0.1925, 0.0011], ["Si", 0.8991, 0.3015, 0.0014], ["Si", 0.8003, 0.5983, 0.0013], ["Si", 0.0981, 0.7067, 0.0015], ["O", 0.1607, 0.0627, 0.3974], ["O", 0.4124, 0.4912, 0.4717], ["Ge", 0.1576, 0.8387, 0.4637], ["Ge", 0.4446, 0.3609, 0.5396], ["O", 0.5903, 0.4044, 0.7243], ["Ge", 0.2708, 0.6163, 0.7209], ["O", 0.2423, 0.2844, 0.9788], ["O", 0.8851, 0.5176, 0.7127], ["O", 0.8476, 0.7207, 0.62], ["O", 0.3263, 0.8998, 0.4595], ["O", 0.0558, 0.0352, 0.7015], ["Ge", 0.9673, 0.5914, 0.6058], ["O", 0.8433, 0.2002, 0.5852], ["O", 0.5561, 0.7293, 0.4925], ["O", 0.0716, 0.6135, 0.5651], ["O", 0.1532, 0.7611, 0.8138], ["O", 0.1343, 0.8725, 0.5155], ["O", 0.4449, 0.1514, 0.3962], ["O", 0.6288, 0.5314, 0.6487], ["Ge", 0.3156, 0.9362, 0.9251], ["O", 0.0483, 0.8543, 0.9798], ["O", 0.4036, 0.0371, 0.8906], ["O", 0.1718, 0.4675, 0.7173], ["O", 0.256, 0.2589, 0.6466], ["O", 0.2479, 0.0507, 0.9572], ["Ge", 0.5907, 0.1632, 0.4879], ["O", 0.8499, 0.4499, 0.9796], ["Ge", 0.388, 0.1047, 0.7627], ["Ge", 0.7066, 0.6092, 0.6093], ["Ge", 0.3099, 0.8012, 0.7888], ["O", 0.6422, 0.9671, 0.5994], ["O", 0.0322, 0.8933, 0.4328], ["O", 0.6596, 0.5507, 0.3942], ["Ge", 0.2349, 0.4996, 0.4606], ["O", 0.576, 0.0084, 0.464], ["O", 0.4335, 0.2226, 0.5069], ["O", 0.4039, 0.8673, 0.8276], ["Ge", 0.0554, 0.8608, 0.688], ["Ge", 0.2583, 0.9239, 0.6236], ["O", 0.4214, 0.8472, 0.9556], ["O", 0.8779, 0.3691, 0.5083], ["O", 0.308, 0.1989, 0.7256], ["Ge", 0.2501, 0.236, 0.597], ["O", 0.8255, 0.4841, 0.5922], ["Ge", 0.8612, 0.2211, 0.5351], ["Ge", 0.3393, 0.0293, 0.8443], ["O", 0.335, 0.9949, 0.6639], ["O", 0.1111, 0.8416, 0.6396], ["Ge", 0.0617, 0.9896, 0.5453], ["O", 0.9533, 0.645, 0.3953], ["Ge", 0.8062, 0.3875, 0.4614], ["O", 0.5363, 0.1931, 0.6735], ["O", 0.7508, 0.7467, 0.9794], ["O", 0.657, 0.6812, 0.7229], ["Ge", 0.8355, 0.6817, 0.7291], ["Ge", 0.8099, 0.0302, 0.6002], ["Ge", 0.1603, 0.4744, 0.5453], ["O", 0.1604, 0.7576, 0.7169], ["Ge", 0.5737, 0.554, 0.487], ["O", 0.7376, 0.5535, 0.4661], ["Ge", 0.967, 0.6618, 0.8138], ["O", 0.4046, 0.6039, 0.6883], ["O", 0.5467, 0.8451, 0.3962], ["O", 0.1621, 0.6599, 0.4692], ["O", 0.9819, 0.4951, 0.8157], ["O", 0.595, 0.4528, 0.5301], ["O", 0.1468, 0.5608, 0.9795], ["O", 0.9489, 0.1531, 0.9796], ["O", 0.0689, 0.5497, 0.6457], ["O", 0.8899, 0.8039, 0.6957], ["O", 0.9279, 0.9273, 0.5735], ["Ge", 0.0274, 0.456, 0.6873], ["O", 0.1566, 0.0194, 0.8457], ["O", 0.1528, 0.4107, 0.4989], ["O", 0.1946, 0.0524, 0.5876], ["O", 0.198, 0.8243, 0.9016], ["O", 0.3173, 0.9398, 0.7564], ["O", 0.3713, 0.1583, 0.8107], ["O", 0.3864, 0.4622, 0.3952], ["O", 0.9153, 0.35, 0.4233], ["O", 0.4586, 0.6161, 0.9786], ["O", 0.5993, 0.6887, 0.576], ["O", 0.5527, 0.3393, 0.9794], ["O", 0.1205, 0.3338, 0.5768], ["Ge", 0.575, 0.5534, 0.6962], ["Ge", 0.4745, 0.8842, 0.4862], ["O", 0.4636, 0.9334, 0.5353], ["O", 0.832, 0.9499, 0.3971], ["O", 0.378, 0.8201, 0.6026], ["O", 0.7972, 0.1844, 0.7179], ["O", 0.8524, 0.0366, 0.6485], ["Ge", 0.1066, 0.8531, 0.8588], ["Ge", 0.3594, 0.1654, 0.6782], ["Ge", 0.6255, 0.2304, 0.7165], ["O", 0.1675, 0.4108, 0.4213], ["O", 0.4184, 0.2582, 0.5819], ["O", 0.6505, 0.0451, 0.9793], ["O", 0.3482, 0.6469, 0.7661], ["O", 0.7173, 0.124, 0.5223], ["Ge", 0.9212, 0.14, 0.6844], ["O", 0.9449, 0.7804, 0.8542], ["O", 0.2541, 0.7444, 0.3957], ["O", 0.0172, 0.1384, 0.5221], ["Ge", 0.5295, 0.8542, 0.5761], ["O", 0.8828, 0.7416, 0.7743], ["O", 0.5629, 0.1238, 0.7532], ["O", 0.3362, 0.4999, 0.5518], ["O", 0.6476, 0.3005, 0.461], ["O", 0.9916, 0.2941, 0.6692], ["O", 0.7203, 0.2368, 0.3945]]}, "definitions": "The barrier for holes is the channel's valence edge less the insulator's, and that for electrons is the insulator's conduction edge less the channel's. By our own rule, the glass's valence edge passes over one filled level for every 20 anions, which in oxides usually puts it 0.2 to 0.7 eV under the highest, and with nitrogen can put it further. Its conduction edge passes over up to as many empty levels that are spread over fewer than ten atoms.", "run_times": ["r²SCAN and HSE06 on the channel's crystal in our DFT code (8 atoms): 9 s on 16 vCPUs (AMD EPYC).", "melt, quench and vibrations of the glass with PET-MAD, 6 runs (114 atoms): 2,234 to 2,953 s each on 4 vCPUs (AMD EPYC).", "r²SCAN relaxation of the glass in our DFT code, 6 runs (114 atoms): 148 to 634 s each on 16 vCPUs (AMD EPYC, Intel Xeon).", "levels of the glass in our DFT code, once with HSE06 and twice with dielectric-dependent PBE0, 6 runs (114 atoms): 408 to 4,064 s each on 16 vCPUs (AMD EPYC, Intel Xeon).", "melt and quench of the insulator on the channel with PET-MAD, 10 runs (240 atoms): 772 to 3,277 s each on 16 vCPUs (AMD EPYC, Intel Xeon).", "r²SCAN relaxation of the stack in our DFT code, 10 runs (240 atoms): 94 to 391 s each on 16 vCPUs (AMD EPYC, Intel Xeon)."]}